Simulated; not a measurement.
{"material": "HfO2 with B on 6.25% of the cation sites and compensating vacancies on 1.56% of the O sites, stress-free", "wanted": "its permittivity, stiffness and piezoelectric constants", "series": ["HfO2 with 2 X on cation sites and 1 anion vacancy, in a cell of 32 formula units, stress-free: the element X changes", "Fluorite oxides with 2 B on cation sites and 1 anion vacancy, in a cell of 32 formula units, stress-free: the host changes", "HfO2 with 2n B on cation sites and n anion vacancies, in a cell of 32 formula units, stress-free: the number n changes"], "method": "Plane-wave PAW DFT in our DFT code, at 0 K, in a neutral periodic cell of 32 formula units, Hf30B2O63, with a smooth cutoff centred at 570 eV (510 in HSE06). Structures were searched with the learned potential PET-MAD, and relaxed on the forces of r²SCAN+rVV10. The cations are in one fixed quasi-random arrangement. Vacancies and guest anions are on the lowest sites that a search of each stress-free phase found. The search for the tetragonal phase leans against forms in which Hf and Zr lose their eighth bond, so such a form can lie lower. The cell's edges are relaxed and its angles held, but for the monoclinic one. Values in r²SCAN, PBEsol, LDA and HSE06 are each relaxed again in that functional, on its own lattice. Gaps are between the last filled and the first empty level on four k-points that include Γ, after a search for lower electronic states. Optical permittivities and Born charges are by perturbation theory, on k-points that our DFT code refines. The ions' harmonic response, the stiffness and the Berry phases are by finite differences on the k-point (¼, ¼, ¼), and in HSE06 on those four points.", "definitions": "Permittivities are relative and at fixed strain, stiffnesses are at fixed field, and piezoelectric constants are the proper ones. All are those of one domain, with no part from moving walls, hopping defects or a change of phase. Axes 1, 2 and 3 are x, y and z, which lie along or near each cell's a, b and c. In the polar phase a is the long axis, and c points along the polarisation as counted from the fluorite structure. The tetragonal phase has a cell like the fluorite's, and its fourfold axis is that of its largest shift, which is usually a. d33f is along c, with the plane across it clamped. A mean is a third of the trace. The effective polar frequency is that at which one vibration with all the Born charges' strength would give the ions' part of the permittivity. The shifts are means along axis 3, for a field or a strain along it, and linearity is tested only there. Coordinations are Hoppe's effective ones.", "known_errors": ["Mean errors of r²SCAN+rVV10 against measurements at room temperature, with marks that were set beforehand: monoclinic and polar fluorites' static permittivity, 17% on 4 values (mark 25%); bulk yttria-stabilised zirconia's static permittivity, 21% on 4 values (mark 20%) and 44% on 1 change with doping, which misses; doped tetragonal and cubic films' static permittivity, 41% on 6 values (mark 25%), which misses; yttria-stabilised zirconia's optical permittivity, 9% on 1 value (mark 10%).", "For HfO2 and its alloys alone, the sizes were off by these amounts: static permittivity −31 to +145% (8 values).", "For ZrO2 and its alloys alone, the sizes were off by these amounts: static permittivity −11 to +27% (6 values); optical permittivity +9% (1 value).", "Laboratories differ by up to about half on these permittivities. Stiffnesses, piezoelectric constants, strained films and uncompensated vacancies weren't checked against measurements.", "Against denser k-meshes, in one or two doped cells, the semilocal permittivities, stiffnesses and e33 moved by 0.2% at most, and the shears' e by under 2%, but the one k-point splits tetragonal HfO2's two equal principal values by up to 6%.", "In 16 polar cells VASP, along our DFT code's patterns of shifts, differed on average by 2.9% in the ions' part of ε33, 3.7% in e33 and 0.6% in C33.", "In 3 doped hafnias, the standard deviation between two or three quasi-random arrangements was 0 to 2% in the monoclinic phase's mean static permittivity, 1 to 5% in the polar one's, 18 to 39% in the tetragonal one's and 7 to 43% in e33.", "In 5 doped zirconias, the standard deviation between two or three quasi-random arrangements was 0 to 1% in the monoclinic phase's mean static permittivity, 1 to 10% in the polar one's, 2 to 7% in the tetragonal one's and 3 to 32% in e33."], "doubts": ["Some of these results are doubtful; see the notes after them."], "phases": {"polar orthorhombic (Pca2₁)": {"mean_static_permittivity": {"r²SCAN+rVV10": 20.9, "r²SCAN": 21.6, "PBEsol": 21.9, "LDA": 20.6, "HSE06": 20.7}, "static_permittivity_11_22_33": {"r²SCAN+rVV10": [18.3, 21.8, 22.6], "r²SCAN": [18.8, 22.6, 23.3], "PBEsol": [19.3, 23.2, 23.2], "LDA": [18.3, 21.8, 21.6], "HSE06": [18.0, 21.5, 22.5]}, "mean_optical_permittivity": {"r²SCAN+rVV10": 4.58, "r²SCAN": 4.55, "PBEsol": 4.96, "LDA": 4.99, "HSE06": 4.27}, "e33_C_per_m2": {"r²SCAN+rVV10": -1.29, "r²SCAN": -1.22, "PBEsol": -1.16, "LDA": -1.2, "HSE06": -1.18}, "e31_C_per_m2": {"r²SCAN+rVV10": -1.29, "r²SCAN": -1.63, "PBEsol": -1.38, "LDA": -1.05, "HSE06": -1.7}, "e32_C_per_m2": {"r²SCAN+rVV10": -1.33, "r²SCAN": -1.4, "PBEsol": -1.23, "LDA": -1.11, "HSE06": -1.33}, "e15_C_per_m2": {"r²SCAN+rVV10": -0.04, "r²SCAN": -0.12, "PBEsol": -0.12, "LDA": -0.04, "HSE06": -0.18}, "e24_C_per_m2": {"r²SCAN+rVV10": 0.55, "r²SCAN": 0.5, "PBEsol": 0.52, "LDA": 0.58, "HSE06": 0.39}, "d33_pm_per_V": {"r²SCAN+rVV10": -2.1, "r²SCAN": -1.7, "PBEsol": -1.7, "LDA": -2.1, "HSE06": -1.6}, "d31_pm_per_V": {"r²SCAN+rVV10": -2.1, "r²SCAN": -3.7, "PBEsol": -2.8, "LDA": -1.4, "HSE06": -4.3}, "d32_pm_per_V": {"r²SCAN+rVV10": -2.2, "r²SCAN": -2.2, "PBEsol": -1.9, "LDA": -1.7, "HSE06": -1.9}, "d15_pm_per_V": {"r²SCAN+rVV10": -0.5, "r²SCAN": -1.8, "PBEsol": -1.7, "LDA": -0.5, "HSE06": -2.9}, "d24_pm_per_V": {"r²SCAN+rVV10": 6.6, "r²SCAN": 5.9, "PBEsol": 6.5, "LDA": 7.0, "HSE06": 4.4}, "d33f_pm_per_V": {"r²SCAN+rVV10": -3.44, "r²SCAN": -3.34, "PBEsol": -3.22, "LDA": -3.11, "HSE06": -3.18}, "C11_C22_C33_GPa": {"r²SCAN+rVV10": [356, 376, 384], "r²SCAN": [331, 370, 381], "PBEsol": [339, 358, 368], "LDA": [378, 380, 388], "HSE06": [323, 373, 384]}, "C23_C13_C12_GPa": {"r²SCAN+rVV10": [125, 116, 137], "r²SCAN": [121, 104, 124], "PBEsol": [122, 112, 129], "LDA": [134, 131, 147], "HSE06": [120, 98, 119]}, "C44_C55_C66_GPa": {"r²SCAN+rVV10": [84, 75, 116], "r²SCAN": [82, 67, 110], "PBEsol": [78, 71, 108], "LDA": [82, 82, 117], "HSE06": [83, 66, 108]}, "Hill_bulk_and_shear_moduli_GPa": {"r²SCAN+rVV10": [208, 102], "r²SCAN": [197, 98], "PBEsol": [198, 96], "LDA": [219, 103], "HSE06": [193, 98]}, "gap_eV": {"r²SCAN+rVV10": 4.39, "r²SCAN": 4.47, "PBEsol": 3.96, "LDA": 3.9, "HSE06": 5.65}, "lattice_constants_A": {"r²SCAN+rVV10": [5.219, 5.047, 5.024], "r²SCAN": [5.237, 5.06, 5.039], "PBEsol": [5.216, 5.048, 5.024], "LDA": [5.167, 5.006, 4.981], "HSE06": [5.237, 5.065, 5.042]}, "what_explains_them_in_r²SCAN+rVV10": {"volume_per_cation_site_A3": 33.09, "density_g_per_cm3": 10.013, "by_element": {"B": {"coordination": 3.0, "bond_A": 1.389, "bader_charge_e": 2.42, "mean_born_charge_e": 2.44, "shift_against_O_pm_per_MV_per_cm": -0.19, "shift_against_O_pm_per_percent_of_strain": 0.23}, "Hf": {"coordination": 6.6, "bond_A": 2.125, "bader_charge_e": 2.73, "mean_born_charge_e": 5.16, "shift_against_O_pm_per_MV_per_cm": 0.79, "shift_against_O_pm_per_percent_of_strain": -1.0}, "O": {"coordination": 3.1, "bond_A": 2.052, "bader_charge_e": -1.38, "mean_born_charge_e": -2.54}}, "largest_shear_stress_that_the_held_shape_leaves_GPa": 1.5, "anions'_mean_polar_shift_A": 0.246, "vacancies'_and_guest_anions'_sites": [{"what": "anion vacancy", "bonded_sites": ["B", "Hf", "Hf", "Hf"], "nearest_dopant_A": 2.1}], "effective_polar_frequency_per_cm": 308, "ions'_part_of_the_permittivity_33": {"linear": 18.0, "between fields of ±1 MV/cm": 18.0}, "with_the_ions_clamped": {"e33_C_per_m2": 0.55, "C33_GPa": 465}, "ions'_part_of_e33_C_per_m2": {"linear": -1.84, "between strains of ±0.5%": -1.84}}}, "tetragonal (P4₂/nmc)": {"mean_static_permittivity": {"r²SCAN+rVV10": 28.1, "r²SCAN": 27.6, "PBEsol": 29.2, "LDA": 28.6, "HSE06": 26.4}, "static_permittivity's_principal_values": {"r²SCAN+rVV10": [19.8, 28.8, 35.6], "r²SCAN": [20.1, 28.9, 33.9], "PBEsol": [21.0, 30.0, 36.7], "LDA": [20.6, 28.4, 36.8], "HSE06": [19.8, 26.8, 32.5]}, "mean_optical_permittivity": {"r²SCAN+rVV10": 4.6, "r²SCAN": 4.57, "PBEsol": 4.98, "LDA": 5.01, "HSE06": 4.29}, "Hill_bulk_and_shear_moduli_GPa": {"r²SCAN+rVV10": [197, 69]}, "gap_eV": {"r²SCAN+rVV10": 4.67, "r²SCAN": 4.72, "PBEsol": 4.16, "LDA": 4.09, "HSE06": 5.94}, "lattice_constants_A": {"r²SCAN+rVV10": [5.176, 5.043, 5.051], "r²SCAN": [5.197, 5.057, 5.063], "PBEsol": [5.17, 5.044, 5.052], "LDA": [5.113, 4.998, 5.01], "HSE06": [5.193, 5.059, 5.068]}, "share_of_Hf_and_Zr_with_eight_bonds_of_those_that_vacancies_allow": {"r²SCAN+rVV10": 0.3, "r²SCAN": 0.23, "PBEsol": 0.27, "LDA": 0.38, "HSE06": 0.27}, "what_explains_them_in_r²SCAN+rVV10": {"volume_per_cation_site_A3": 32.96, "density_g_per_cm3": 10.052, "by_element": {"B": {"coordination": 3.0, "bond_A": 1.405, "bader_charge_e": 2.43, "mean_born_charge_e": 2.6, "shift_against_O_pm_per_MV_per_cm": -0.53}, "Hf": {"coordination": 6.4, "bond_A": 2.121, "bader_charge_e": 2.73, "mean_born_charge_e": 5.17, "shift_against_O_pm_per_MV_per_cm": 1.25}, "O": {"coordination": 3.1, "bond_A": 2.052, "bader_charge_e": -1.38, "mean_born_charge_e": -2.55}}, "largest_shear_stress_that_the_held_shape_leaves_GPa": 0.4, "anions'_mean_tetragonal_shift_along_a_b_c_A": [0.31, 0.02, 0.06], "vacancies'_and_guest_anions'_sites": [{"what": "anion vacancy", "bonded_sites": ["B", "Hf", "Hf", "Hf"], "nearest_dopant_A": 2.1}], "effective_polar_frequency_per_cm": 258, "ions'_part_of_the_permittivity_33": {"linear": 27.5, "between fields of ±1 MV/cm": 28.0}}}, "monoclinic (P2₁/c)": {"mean_static_permittivity": {"r²SCAN+rVV10": 16.2, "r²SCAN": 16.6, "PBEsol": 17.1, "LDA": 16.3, "HSE06": 16.0}, "static_permittivity's_principal_values": {"r²SCAN+rVV10": [14.1, 16.6, 17.8], "r²SCAN": [14.5, 17.0, 18.3], "PBEsol": [14.9, 17.5, 18.9], "LDA": [14.2, 16.7, 18.0], "HSE06": [14.2, 16.3, 17.6]}, "mean_optical_permittivity": {"r²SCAN+rVV10": 4.42, "r²SCAN": 4.4, "PBEsol": 4.78, "LDA": 4.81, "HSE06": 4.13}, "Hill_bulk_and_shear_moduli_GPa": {"r²SCAN+rVV10": [212, 97]}, "gap_eV": {"r²SCAN+rVV10": 4.46, "r²SCAN": 4.53, "PBEsol": 4.04, "LDA": 3.96, "HSE06": 5.69}, "lattice_constants_A": {"r²SCAN+rVV10": [5.302, 5.1, 5.133], "r²SCAN": [5.318, 5.116, 5.142], "PBEsol": [5.3, 5.1, 5.136], "LDA": [5.252, 5.054, 5.097], "HSE06": [5.32, 5.127, 5.139]}, "what_explains_them_in_r²SCAN+rVV10": {"angles_deg": [90.0, 90.0, 99.3], "volume_per_cation_site_A3": 34.25, "density_g_per_cm3": 9.673, "by_element": {"B": {"coordination": 3.0, "bond_A": 1.384, "bader_charge_e": 2.43, "mean_born_charge_e": 2.51, "shift_against_O_pm_per_MV_per_cm": 0.13}, "Hf": {"coordination": 6.6, "bond_A": 2.122, "bader_charge_e": 2.72, "mean_born_charge_e": 5.08, "shift_against_O_pm_per_MV_per_cm": 0.48}, "O": {"coordination": 3.1, "bond_A": 2.05, "bader_charge_e": -1.37, "mean_born_charge_e": -2.5}}, "largest_shear_stress_that_the_held_shape_leaves_GPa": 0.2, "vacancies'_and_guest_anions'_sites": [{"what": "anion vacancy", "bonded_sites": ["B", "Hf", "Hf"], "nearest_dopant_A": 2.0}], "effective_polar_frequency_per_cm": 357, "ions'_part_of_the_permittivity_33": {"linear": 12.2, "between fields of ±1 MV/cm": 12.2}}}}, "changes": {"from": "HfO2, stress-free", "the polar phase's mean static permittivity": {"r²SCAN+rVV10": 0.0, "r²SCAN": 0.0, "PBEsol": -0.4, "LDA": -0.5, "HSE06": -0.1, "methods_agree_on_the_sign": "too close to tell"}, "the polar phase's e33, in C/m²": {"r²SCAN+rVV10": 0.11, "r²SCAN": 0.05, "PBEsol": 0.18, "LDA": 0.27, "HSE06": 0.12, "methods_agree_on_the_sign": "yes"}, "the polar phase's d33 with its plane clamped, in pm/V": {"r²SCAN+rVV10": -0.02, "r²SCAN": -0.24, "PBEsol": 0.2, "LDA": 0.53, "HSE06": -0.07, "methods_agree_on_the_sign": "no"}, "the tetragonal phase's mean static permittivity": {"r²SCAN+rVV10": -51.5, "r²SCAN": -94.5, "PBEsol": -56.2, "LDA": -27.6, "HSE06": -54.9, "methods_agree_on_the_sign": "yes"}, "the monoclinic phase's mean static permittivity": {"r²SCAN+rVV10": -1.1, "r²SCAN": -1.0, "PBEsol": -1.1, "LDA": -1.2, "HSE06": -1.0, "methods_agree_on_the_sign": "yes"}}, "r²SCAN+rVV10_structure_of_the_polar_phase": {"cell_A": [[10.438, 0.0, 0.0], [0.0, 10.094, 0.0], [0.0, 0.0, 10.049]], "fractional_positions": {"B": "0.9451 0.0982 0.9906; 0.8033 0.5985 0.7406", "Hf": "0.9862 0.9812 0.5072; 0.0241 0.7620 0.7614; 0.0159 0.7532 0.2442; 0.9757 0.4768 0.9937; 0.9835 0.4862 0.5066; 0.0117 0.2553 0.7483; 0.0109 0.2555 0.2520; 0.7714 0.9765 0.7658; 0.7716 0.9795 0.2453; 0.7408 0.7522 0.0050; 0.7348 0.7576 0.5023; 0.7658 0.4896 0.2525; 0.7248 0.2644 0.9934; 0.7590 0.2293 0.4847; 0.4866 0.9833 0.0046; 0.4865 0.9902 0.5046; 0.5159 0.7498 0.7505; 0.5171 0.7556 0.2503; 0.4818 0.4842 0.0017; 0.4773 0.4982 0.4880; 0.5124 0.2406 0.7552; 0.5150 0.2535 0.2553; 0.2644 0.9813 0.7597; 0.2639 0.9808 0.2504; 0.2319 0.7532 0.0016; 0.2302 0.7520 0.5005; 0.2682 0.4845 0.7504; 0.2587 0.4838 0.2439; 0.2315 0.2463 0.9954; 0.2336 0.2475 0.4965", "O": "0.8671 0.8357 0.8744; 0.8864 0.8464 0.6296; 0.8662 0.8587 0.3816; 0.8684 0.8331 0.1378; 0.9188 0.5830 0.8095; 0.8107 0.5894 0.6017; 0.9243 0.5938 0.3375; 0.8138 0.5775 0.0702; 0.8758 0.3312 0.8816; 0.8866 0.3402 0.6120; 0.8681 0.3571 0.3693; 0.8782 0.3504 0.1277; 0.9385 0.0841 0.8528; 0.8289 0.0813 0.5965; 0.9176 0.1009 0.3441; 0.8298 0.0873 0.0620; 0.6185 0.8787 0.8784; 0.6371 0.8910 0.6283; 0.6193 0.8916 0.3768; 0.6325 0.8914 0.1263; 0.6982 0.6469 0.8053; 0.5660 0.6558 0.5682; 0.6793 0.6538 0.3273; 0.5674 0.6542 0.0693; 0.6024 0.3745 0.8757; 0.6226 0.3846 0.4023; 0.6273 0.3926 0.1344; 0.6798 0.1429 0.8296; 0.5836 0.1652 0.5733; 0.6826 0.1516 0.3120; 0.5671 0.1527 0.0767; 0.3728 0.8445 0.8789; 0.3858 0.8526 0.6285; 0.3688 0.8503 0.3792; 0.3875 0.8507 0.1279; 0.4359 0.5835 0.8222; 0.3154 0.5879 0.5717; 0.4296 0.5844 0.3115; 0.3138 0.5793 0.0683; 0.3594 0.3461 0.8741; 0.4081 0.3621 0.6260; 0.3618 0.3537 0.3738; 0.3811 0.3445 0.1248; 0.4317 0.0802 0.8279; 0.3276 0.0931 0.5793; 0.4311 0.0878 0.3278; 0.3123 0.0804 0.0707; 0.1305 0.8845 0.8764; 0.1346 0.8894 0.6278; 0.1148 0.8893 0.3781; 0.1446 0.8703 0.1374; 0.1786 0.6455 0.8246; 0.0662 0.6536 0.5771; 0.1810 0.6490 0.3258; 0.0632 0.6437 0.0720; 0.1142 0.3900 0.8695; 0.1407 0.3844 0.6224; 0.1111 0.3882 0.3743; 0.1285 0.3779 0.1215; 0.1830 0.1550 0.8169; 0.0727 0.1489 0.5712; 0.1774 0.1522 0.3165; 0.0483 0.1481 0.0589"}}, "notes_on_the_results": {"doubts": ["In every method the tetragonal cell has distorted with the cell's own period, and only 23 to 38% of the Hf and Zr that could have eight bonds keep them. That can halve its permittivity."]}, "run_times": ["one phase's search with PET-MAD, and its r²SCAN+rVV10 relaxations in our DFT code, 6 runs (95 atoms): 504 to 2,185 s each on 8 vCPUs (AMD EPYC).", "r²SCAN+rVV10 relaxations and responses to fields and strains, for 3 phases, in our DFT code (95 atoms): 4,554 s on 16 vCPUs (AMD EPYC).", "the phases relaxed again in r²SCAN, in our DFT code, with steps from PET-MAD (95 atoms): 207 s on 8 vCPUs (AMD EPYC).", "r²SCAN relaxations and responses to fields and strains, for 3 phases, in our DFT code (95 atoms): 2,241 s on 16 vCPUs (AMD EPYC).", "the phases relaxed again in PBEsol, in our DFT code, with steps from PET-MAD (95 atoms): 141 s on 8 vCPUs (AMD EPYC).", "PBEsol relaxations and responses to fields and strains, for 3 phases, in our DFT code (95 atoms): 1,670 s on 16 vCPUs (AMD EPYC).", "the phases relaxed again in LDA, in our DFT code, with steps from PET-MAD (95 atoms): 183 s on 8 vCPUs (AMD EPYC).", "LDA relaxations and responses to fields and strains, for 3 phases, in our DFT code (95 atoms): 1,737 s on 16 vCPUs (AMD EPYC).", "HSE06 relaxations and responses to fields and strains, for 3 phases, in our DFT code (95 atoms): 547 s on one H200."]}